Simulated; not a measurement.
{"material": "amorphous Si₄₆H₃₅N₁₉ at 1.956 g/cm³", "family": "covalent amorphous films", "design": {"base": "Si", "second": "N", "second_percent": 19, "third": "H", "third_percent": 35, "fourth": null, "fourth_percent": 0, "packing": 84}, "nominal_atomic_percent": {"H": 35.0, "N": 19.0, "Si": 46.0}, "method": "One cell of this glass, which learned potentials quenched from the melt and DFT then relaxed. One cell's values scatter about the glass's. Springs hindered gas molecules from forming while it was hot, and where there is Si they also hinder any O from bonding to C or H. The density is an input. So fast a quench leaves far more dangling bonds than a real film has, and the composition may really crystallise or unmix. VASP then calculated the cells in r²SCAN+rVV10 at one k-point, without spin. A cell counts as relaxed if no force is over 0.15 eV/Å. A learned potential proposes how the ions follow a strain or a field, and directions in which it slides are pinned. That can leave one cell's modulus a fifth too high. The moduli are Voigt's averages, an upper bound. Neighbours are counted within 0.4 Å of the sum of their covalent radii but not across four-membered rings, and their means are over the atoms other than hydrogen. The mean bond length averages each kind of bond's median, and leaves out bonds to hydrogen. The formation energy is from the elements' crystals and molecules, whose runs had their own cutoff and k-meshes, with no correction. The electrons' responses are plain r²SCAN's. The spectrum is of independent electrons on a finer mesh, with the empty bands raised by HSE06's shift. The index is at 633 nm, from ε∞ in a finite field, with that spectrum's dispersion. A defect's absorption can pull a cell's index below √ε∞.", "check_against_measurements": {"summary": "Against measurements on deposited films, at their measured densities, this method's mean error, and its root-mean-square error in a change, were: Young's modulus 15% high and 31% (9 cases, and 4 with no value); index 31% high and 76% (10 cases, and 7 with no value); dielectric constant κ 4% low and 23% (13 cases, and 1 with no value). Over amorphous materials of all sorts, they were 1% high and 2% for 50 bond lengths, and 1% high and 13% for 53 coordination numbers. The index did no better than predicting no change. No formation energy or thermal conductivity was compared.", "properties": {"Young's modulus": {"bar": "missed, with an error in a change of 31%, against a bar of 22% and 143% for predicting no change", "least_change_taken_as_resolved": "37%"}, "dielectric constant κ": {"bar": "missed, with an error in a change of 23%, against a bar of 15% and 40% for predicting no change", "least_change_taken_as_resolved": "27%"}, "mean bond length": {"bar": "missed, with an error in a change of 2.7% among films, against a bar of 2% and 22% for predicting no change", "least_change_taken_as_resolved": "4%"}, "mean coordination number": {"bar": "missed, with an error in a change of 13% (15% among films), against a bar of 10% and 69% for predicting no change", "least_change_taken_as_resolved": "17%"}}, "failed": {"refractive index": "an error in a change of 76%, against a bar of 3.5% and 18% for predicting no change"}}, "atoms_in_the_cell": {"H": 47, "N": 25, "Si": 61}, "density_g_per_cm3": 1.956, "youngs_modulus_gpa": 68.856, "mean_coordination": 3.733, "mean_bond_length_angstrom": 2.036, "formation_energy_ev_per_atom": -0.25, "pressure_gpa": 1.027, "static_dielectric_constant": 7.179, "refractive_index": 2.523, "bulk_modulus_gpa": 47.301, "shear_modulus_gpa": 27.38, "electronic_dielectric_constant": 5.387, "hse06_gap_between_levels_at_gamma_ev": 1.701, "failures": [], "structure_from_the_learned_potential": {"cubic_cell_side_angstrom": 12.146, "positions_angstrom": {"H": [[3.291, 1.212, 9.548], [10.182, 6.412, 9.052], [7.032, 7.309, 11.586], [6.009, 7.889, 1.543], [0.588, 4.243, 7.968], [12.13, 1.001, 11.711], [3.753, 9.538, 2.33], [3.98, 1.295, 2.045], [0.596, 6.841, 11.895], [4.373, 1.18, 4.468], [10.807, 3.082, 11.041], [8.137, 5.124, 9.75], [8.837, 5.821, 5.285], [7.54, 10.192, 0.276], [2.439, 7.072, 4.479], [10.616, 3.403, 6.422], [2.74, 7.323, 0.732], [11.117, 6.161, 2.336], [1.028, 3.346, 10.236], [4.51, 7.77, 10.386], [1.666, 7.606, 2.667], [4.053, 3.152, 9.795], [6.905, 11.293, 2.619], [5.022, 9.864, 11.921], [5.898, 2.065, 3.061], [7.566, 5.177, 7.431], [10.195, 0.854, 9.92], [2.276, 9.607, 5.037], [4.387, 9.91, 9.616], [9.79, 4.955, 12.136], [5.605, 8.263, 7.703], [10.162, 8.813, 9.125], [5.965, 11.148, 4.85], [9.129, 7.753, 11.799], [1.936, 7.441, 7.666], [6.024, 2.773, 10.143], [3.69, 7.253, 2.082], [7.324, 4.026, 12.036], [10.265, 4.251, 8.655], [5.308, 12.047, 0.578], [8.826, 6.0, 1.58], [0.404, 3.332, 5.318], [0.099, 7.222, 9.163], [8.231, 2.148, 10.781], [3.601, 8.63, 7.816], [4.897, 8.422, 5.118], [7.956, 9.183, 10.367]], "N": [[4.809, 6.065, 6.226], [4.019, 5.285, 11.212], [9.923, 7.77, 6.75], [3.554, 6.895, 1.148], [9.653, 7.898, 3.965], [1.141, 5.071, 3.381], [2.773, 11.646, 3.515], [12.096, 4.156, 0.899], [7.902, 7.499, 8.626], [3.008, 5.204, 8.597], [2.281, 2.449, 3.662], [6.104, 6.504, 3.766], [1.728, 3.765, 10.84], [7.834, 5.903, 1.738], [7.279, 7.823, 5.884], [2.715, 2.729, 7.417], [5.407, 4.903, 1.486], [5.665, 5.854, 9.006], [3.878, 4.811, 3.746], [11.749, 1.792, 3.465], [6.492, 6.458, 11.517], [2.09, 5.13, 5.957], [12.041, 7.029, 5.07], [2.735, 4.068, 1.297], [11.505, 9.518, 5.148]], "Si": [[2.512, 4.047, 3.009], [3.765, 4.885, 5.455], [9.606, 7.623, 8.44], [7.221, 10.842, 7.835], [9.799, 12.146, 1.428], [11.803, 0.285, 2.571], [8.953, 0.081, 7.167], [5.109, 6.439, 10.536], [0.845, 2.12, 4.612], [8.888, 7.289, 5.436], [3.88, 5.271, 0.767], [7.93, 2.16, 7.637], [10.052, 3.094, 7.755], [10.678, 0.969, 8.514], [0.07, 8.167, 0.214], [10.339, 10.714, 11.812], [3.8, 11.651, 6.968], [10.53, 3.685, 0.223], [8.767, 8.705, 2.704], [9.082, 2.224, 1.404], [0.7, 0.185, 5.889], [7.04, 8.503, 7.489], [8.684, 2.185, 3.807], [5.52, 4.966, 3.201], [3.447, 9.938, 8.477], [8.108, 10.478, 11.063], [11.542, 8.197, 6.304], [0.825, 8.767, 2.306], [10.615, 3.048, 3.17], [4.745, 11.282, 11.566], [7.142, 1.862, 9.813], [3.385, 1.119, 3.381], [11.348, 11.182, 4.667], [2.678, 1.189, 8.188], [11.373, 8.241, 3.95], [0.533, 10.176, 11.262], [1.328, 6.141, 4.771], [6.991, 7.268, 2.457], [1.185, 10.167, 9.051], [2.384, 11.393, 0.071], [7.359, 5.854, 8.739], [6.177, 2.01, 6.116], [9.946, 8.571, 0.598], [6.566, 2.983, 4.021], [5.744, 7.221, 5.292], [3.189, 4.302, 10.093], [1.441, 3.412, 0.365], [0.718, 8.107, 8.149], [1.971, 4.329, 7.48], [4.628, 5.269, 7.806], [1.037, 1.062, 0.637], [4.358, 3.174, 6.851], [0.629, 0.111, 8.182], [6.82, 5.235, 0.539], [2.578, 10.464, 2.235], [8.337, 11.009, 2.923], [2.466, 11.079, 5.148], [9.185, 0.009, 4.783], [5.927, 11.825, 6.175], [6.504, 11.758, 9.937], [11.856, 4.882, 2.461]]}}, "structure_relaxed_by_dft": {"cubic_cell_side_angstrom": 12.146, "positions_angstrom": {"H": [[3.34, 1.196, 9.559], [10.18, 6.423, 9.076], [6.965, 7.389, 11.617], [5.986, 7.894, 1.559], [0.572, 4.234, 7.987], [12.144, 0.979, 11.665], [3.743, 9.499, 2.356], [3.983, 1.273, 2.054], [0.649, 6.843, 11.93], [4.36, 1.154, 4.5], [10.784, 3.001, 11.114], [8.129, 5.158, 9.804], [8.855, 5.817, 5.283], [7.572, 10.227, 0.304], [2.46, 7.069, 4.465], [10.669, 3.409, 6.429], [2.668, 7.3, 0.811], [11.169, 6.194, 2.307], [1.004, 3.39, 10.222], [4.426, 7.822, 10.378], [1.613, 7.594, 2.678], [4.088, 3.164, 9.827], [6.88, 11.3, 2.586], [5.047, 9.845, 11.922], [5.896, 1.99, 3.039], [7.524, 5.109, 7.492], [10.173, 0.815, 9.909], [2.273, 9.582, 5.096], [4.433, 9.887, 9.597], [9.815, 4.925, 0.051], [5.583, 8.295, 7.694], [10.158, 8.839, 9.126], [5.95, 11.185, 4.814], [9.094, 7.761, 11.77], [1.941, 7.43, 7.635], [6.06, 2.815, 10.092], [3.669, 7.241, 2.136], [7.318, 4.079, 11.947], [10.276, 4.239, 8.68], [5.327, 12.074, 0.568], [8.833, 5.987, 1.595], [0.418, 3.309, 5.365], [0.119, 7.194, 9.159], [8.273, 2.149, 10.754], [3.602, 8.599, 7.785], [4.891, 8.431, 5.087], [7.92, 9.169, 10.383]], "N": [[4.839, 6.06, 6.214], [3.986, 5.325, 11.216], [9.935, 7.783, 6.749], [3.499, 6.881, 1.206], [9.659, 7.915, 3.958], [1.155, 5.058, 3.386], [2.774, 11.619, 3.53], [12.132, 4.141, 0.893], [7.902, 7.496, 8.589], [3.011, 5.19, 8.593], [2.288, 2.433, 3.669], [6.115, 6.484, 3.757], [1.737, 3.742, 10.833], [7.829, 5.933, 1.695], [7.283, 7.832, 5.871], [2.726, 2.725, 7.41], [5.412, 4.923, 1.47], [5.643, 5.901, 9.021], [3.895, 4.785, 3.75], [11.758, 1.823, 3.425], [6.437, 6.529, 11.525], [2.09, 5.124, 5.958], [12.068, 7.068, 5.058], [2.756, 4.038, 1.298], [11.479, 9.545, 5.146]], "Si": [[2.525, 4.031, 3.011], [3.764, 4.893, 5.458], [9.608, 7.634, 8.445], [7.2, 10.849, 7.823], [9.795, 0.013, 1.444], [11.797, 0.297, 2.543], [8.961, 0.047, 7.153], [5.059, 6.502, 10.54], [0.843, 2.122, 4.603], [8.897, 7.291, 5.434], [3.87, 5.278, 0.774], [7.961, 2.142, 7.601], [10.079, 3.094, 7.755], [10.686, 0.949, 8.513], [0.055, 8.151, 0.202], [10.329, 10.709, 11.838], [3.804, 11.64, 6.977], [10.539, 3.643, 0.288], [8.758, 8.711, 2.697], [8.985, 2.212, 1.389], [0.706, 0.186, 5.886], [7.029, 8.512, 7.474], [8.699, 2.219, 3.84], [5.536, 4.942, 3.187], [3.477, 9.905, 8.468], [8.107, 10.476, 11.064], [11.551, 8.225, 6.312], [0.805, 8.784, 2.304], [10.601, 3.071, 3.144], [4.768, 11.272, 11.577], [7.171, 1.88, 9.788], [3.384, 1.094, 3.392], [11.348, 11.211, 4.664], [2.704, 1.189, 8.209], [11.372, 8.258, 3.947], [0.538, 10.167, 11.257], [1.339, 6.142, 4.766], [6.984, 7.268, 2.452], [1.215, 10.169, 9.043], [2.397, 11.372, 0.084], [7.343, 5.859, 8.773], [6.178, 2.04, 6.107], [9.932, 8.545, 0.581], [6.55, 2.945, 3.978], [5.745, 7.229, 5.27], [3.195, 4.305, 10.101], [1.46, 3.381, 0.36], [0.733, 8.101, 8.154], [1.958, 4.321, 7.488], [4.637, 5.28, 7.813], [1.031, 1.04, 0.615], [4.364, 3.196, 6.875], [0.651, 0.119, 8.178], [6.813, 5.267, 0.497], [2.583, 10.437, 2.25], [8.311, 11.018, 2.91], [2.458, 11.058, 5.176], [9.176, 0.024, 4.756], [5.919, 11.844, 6.15], [6.509, 11.783, 9.939], [11.879, 4.89, 2.444]]}}, "run_times": ["melt and quenches on learned NEPs in LAMMPS, and an anneal on PET-MAD-S 1.6, 6 runs (130 to 133 atoms): 3,449 to 21,379 s each on 4 vCPUs (AMD EPYC, Intel Xeon).", "r²SCAN+rVV10 relaxation in VASP, 6 runs (130 to 133 atoms): 388 to 1,487 s each on 16 vCPUs (AMD EPYC, Intel Xeon).", "r²SCAN response to a field in VASP, 4 runs (130 to 133 atoms): 673 to 2,766 s each on 16 vCPUs (AMD EPYC, Intel Xeon).", "r²SCAN response to a field in VASP (again, by damped steps, as the Born charges had missed their sum rule) (133 atoms): 8,099 s on 16 vCPUs (AMD EPYC).", "r²SCAN+rVV10 force constants in VASP, 4 runs (130 to 133 atoms): 930 to 1,354 s each on 16 vCPUs (AMD EPYC).", "r²SCAN+rVV10 elastic constants in VASP, 6 runs (130 to 133 atoms): 960 to 1,880 s each on 16 vCPUs (AMD EPYC, Intel Xeon).", "HSE06 levels in VASP, 4 runs (130 to 133 atoms): 108 to 184 s each on 16 vCPUs (AMD EPYC, Intel Xeon).", "r²SCAN optical spectrum in VASP, 4 runs (130 to 133 atoms): 377 to 761 s each on 16 vCPUs (AMD EPYC, Intel Xeon)."]}